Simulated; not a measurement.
{"formula": "Mn(N2H5)2(SO4)2", "space_group": "P-1", "property": "orbital make-up of the electronic states", "method": {"name": "r²SCAN+U+rVV10 (U = 1.7 eV on Mn), with Löwdin's projections of the states", "program": "our DFT code", "known_error": "In our tests on eleven compounds of Cr to Ni, VASP's U, which acts on other orbitals than our DFT code's, gave the d states 1 to 9 points more of the valence edge, in one made the lowest empty state another band's, and moved the d states' centre up by up to 0.4 eV and the anion's p down by up to 0.6 in the five where those were compared, while another choice of orbitals often changes a share by 10 to 60% of itself."}, "notes": ["Our DFT code projects the states on free atoms' orbitals, made orthogonal by Löwdin's method, and our own script averages over energy, so counts and shares are approximate.", "A shell's centre is the mean energy of the middle 80% of its filled states, over all its element's atoms, and its marks are the means around their 10% and 90% points. Its count includes its share of the bonds, so a formally empty shell has one too.", "Energies are from the valence-band top, and states are counted down to −12 eV. A shell may have gaps between its marks, so its centre is a mean and needn't be a level. Weight in a distant band can pull a mark far out, and the centre too.", "The U lowers the filled states of the shell that it acts on and raises the empty ones, so these figures depend on its size.", "The shares of the highest filled and the lowest empty state are means over any states that are degenerate with them. Those within 0.3 eV can differ, since a flatter band nearby can outweigh that state.", "The rest of the states lies in shells that aren't named, such as most elements' outer s, or in no orbital, as between the atoms. At the lowest empty state it is so large that the named shells are a poor description. Most metals' empty p shells aren't projected on, so their neighbours' counts and shares take in part of that weight.", "The remaining notes are on the crystal's structure and ground state.", "In our tests on oxides of divalent Mn or Ni, the gap in r²SCAN with a U was mostly too narrow, by up to 1.8 eV.", "r²SCAN+U+rVV10 can choose the wrong magnetic order, or give one to a crystal that really has none."], "caution": "Some of these results are doubtful; see the notes after them.", "structure": {"cell": {"a": 5.406, "b": 5.767, "c": 7.332, "alpha": 93.44, "beta": 104.29, "gamma": 99.07}, "sites": [["Mn", "1a", 0, 0, 0], ["N", "2i", 0.0697, 0.8211, 0.2674], ["N", "2i", 0.2666, 0.6756, 0.2872], ["H", "2i", 0.0951, 0.287, 0.7215], ["H", "2i", 0.1279, 0.9349, 0.3884], ["H", "2i", 0.2206, 0.5496, 0.1739], ["H", "2i", 0.2888, 0.5969, 0.4129], ["H", "2i", 0.4387, 0.7856, 0.2888], ["S", "2i", 0.3605, 0.7431, 0.7788], ["O", "2i", 0.1639, 0.7183, 0.8909], ["O", "2i", 0.3077, 0.5275, 0.6446], ["O", "2i", 0.3393, 0.9518, 0.6721], ["O", "2i", 0.3766, 0.2353, 0.0919]], "relaxed_in": "r²SCAN+U+rVV10 (U = 1.7 eV on Mn)", "starting_structure": "a measured one from the Crystallography Open Database"}, "values": {"filled_shells": {"Mn 3d": {"electrons_per_atom": 5.2, "centre_eV": -2.29, "lower_mark_eV": -4.9, "upper_mark_eV": -0.3}, "N 2p": {"electrons_per_atom": 3.8, "centre_eV": -7.47, "lower_mark_eV": -10.1, "upper_mark_eV": -3.2}, "H 1s": {"electrons_per_atom": 0.4, "centre_eV": -8.27, "lower_mark_eV": -10.3, "upper_mark_eV": -5.2}, "S 3p": {"electrons_per_atom": 1.2, "centre_eV": -7.3, "lower_mark_eV": -8.1, "upper_mark_eV": -4.8}, "O 2p": {"electrons_per_atom": 4.9, "centre_eV": -4.08, "lower_mark_eV": -8.1, "upper_mark_eV": -1.7}}, "shares_within_0.3_eV_of_the_valence_band_top_percent": {"Mn 3d": 51, "N 2p": 23, "O 2p": 17, "H 1s": 1, "the rest": 7}, "shares_within_0.3_eV_of_the_conduction_band_bottom_percent": {"Mn 3d": 66, "H 1s": 8, "N 2p": 5, "O 2p": 2, "S 3p": 1, "the rest": 18}, "shares_of_the_highest_filled_state_percent": {"Mn 3d": 48, "N 2p": 24, "O 2p": 20, "H 1s": 1, "the rest": 7}, "shares_of_the_lowest_empty_state_percent": {"H 1s": 30, "Mn 3d": 8, "N 2p": 4, "O 2p": 2, "the rest": 56}}, "ground_state": {"method": "r²SCAN+U+rVV10", "program": "our DFT code", "energy_above_hull_meV_per_atom": 91, "magnetic_order": "antiferromagnetic"}, "notes_on_the_results": {"notes": ["What a shell has below the lowest energy that is counted, as in the 2s bands of N, O and F, is left out, so its count can be short. That limit may run through a band here, so the marks and centres of N 2p and H 1s may depend on it."]}, "run_times": {"this_property": ["Our DFT code, r²SCAN+U+rVV10 single point with density of states (50 atoms, 60 k-points, 480-point k-mesh for the density of states, spin-polarised): 2.6 min on 16 vCPUs (AMD EPYC)."]}}